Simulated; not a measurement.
{"formula": "Sr2MgTeO6", "space_group": "C2/m", "property": "point defect", "of": {"defect": "Al on Mg's site"}, "method": {"name": "HSE06 supercell at one k-point, with the atoms held where r²SCAN left them after a search in PBEsol, and corrected for its size", "program": "VASP 6.6.1, with our DFT code for the band gap and the permittivities, and pydefect 0.10.1 for the correction", "known_error": "Twenty donors' levels were 0.13 eV from measured ones on average, but the eight deeper than 0.1 eV were 0.3 off and the worst 1.2."}, "notes": ["Charges from +1 to −1 were calculated, in a supercell of 60 atoms whose images lie 9.7 Å apart. There, at one mean-value k-point, away from Γ, VASP relaxed ten defect structures with PBEsol, and then, with r²SCAN, the best at each charge that the defect held. A relaxation stops, often at its first step in the second functional, once it is predicted to gain under 4 meV more in the first or 8 meV in the second, and that gain is counted. One that runs out of steps may have up to 50 meV left. The size correction (after Kumagai and Oba) uses a static permittivity of 12.9 to 15.8 by axis.", "VASP then ran HSE06 on three of the defect's structures and on the perfect cell, with the atoms held. Those are the states that were stable in r²SCAN or might become so, and the hybrid hasn't tested any other charge. The valence-band top is the perfect cell's highest level, moved by r²SCAN's step from its k-point to the true top, and the gap of 4.6 eV is HSE06's by our DFT code. These values leave out spin–orbit coupling, which hardly changes the ground state's gap.", "Only the nearest neighbours are listed, so longer bonds may be left out.", "The remaining notes are on the crystal's structure and ground state.", "The gap in r²SCAN is typically 20 to 30% too narrow, by our tests."], "caution": "Some of these results are doubtful; see the notes after them.", "values": {"host_band_gap_eV": 4.58, "stable_charges": null, "transition_levels": [{"charges": "+1/-1", "above_valence_band_eV": null, "below_conduction_band_eV": null}]}, "structure": {"cell": {"a": 9.694, "b": 5.596, "c": 5.63, "beta": 125.43}, "sites": [["Sr", "4i", 0.2499, 0, 0.7481], ["Mg", "2a", 0, 0, 0], ["Te", "2d", 0, 0.5, 0.5], ["O", "4i", 0.2594, 0, 0.2133], ["O", "8j", 0.024, 0.2584, 0.2842]], "relaxed_in": "r²SCAN", "starting_structure": "a calculated one from the Materials Project"}, "ground_state": {"method": "r²SCAN", "program": "our DFT code", "energy_above_hull_meV_per_atom": 0, "magnetic_order": "none"}, "notes_on_the_results": {"notes": ["As the Fermi level rises through the gap, the defect's charge seems to go from +1 to −1. (+1/−1) isn't settled: at a charge of 0, the study in r²SCAN, with self-interaction taken out, traps its electron, and the hybrid binds it less than that study does, and by under 0.6 eV if at all, on a structure from that study. Whatever that state's energy, the charges +1 and −1 cross 4.03 eV above the valence-band top and 0.56 eV below the conduction-band bottom, so the donor level is at least that deep. The charge of −1 may not be stable at all, since the state at a charge of 0 may lie lower.", "Counting from the valence-band top, the study from r²SCAN's energies, in the same gap, has (+1/0) at 3.71 eV; (0/−1) unsettled at 4.57 eV. That study's energy at a charge of 0 isn't plain r²SCAN's, whose self-interaction tends to spread a carrier. The trapped electron's energy is taken from its orbital, as calculated in the same structure without that carrier. Not all of that study's levels are settled.", "At a charge of +1, it has 6 O at 1.97 Å, where Mg had 6 O at 2.07 Å. At a charge of −1, it has 6 O at 1.77 to 2.02 Å, where Mg had 6 O at 2.07 Å.", "With self-interaction taken out, the study in r²SCAN traps an electron 0.87 eV from the conduction-band bottom, at a charge of 0. Methods can differ by half an eV or more on such a carrier, even on one structure.", "These further numbers aren't settled. A state at a charge of 0 isn't counted, since a carrier is bound less than in r²SCAN with its self-interaction taken out. If it is counted, then by HSE06's own states, at +1, 0 and −1, the metastable (+1/0) lies 0.31 eV below the conduction-band bottom.", "HSE06 often makes so wide a gap too narrow, by a few tenths of an eV or, in the widest, by over 2 eV, so levels may lie further from one edge or both than is given, and one just inside the true gap may be missed."]}, "run_times": {"this_property": ["Our DFT code, r²SCAN single point (10 atoms, 4×4×4 k-mesh): 4 s on 4 vCPUs (Intel Xeon 6975P-C).", "Our DFT code, HSE06 single point with band energies (10 atoms, 48 k-points, bands at 2 k-points): 35 s on 16 vCPUs (AMD EPYC).", "Our DFT code, r²SCAN single point with band energies (10 atoms, 162 k-points, bands at 4 k-points): 7 s on 4 vCPUs (AMD EPYC).", "Our DFT code, r²SCAN DFPT Γ-point phonons, permittivity and Born charges with their ground state (10 atoms, 4×4×4 k-mesh, further k-points of its own for the field's response): 88 s on 4 vCPUs (Intel Xeon Platinum 8488C).", "pydefect, finite-size charge corrections, 15 runs: 2 to 3 s each on 4 vCPUs, summing to 34 s.", "Its runs, timed or not, include those on the perfect crystal, and the semilocal search for the defect's structures."]}}